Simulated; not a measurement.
{"formula": "MgCdSe2", "space_group": "P3m1", "property": "spin–orbit splittings at the band edges", "method": {"name": "r²SCAN with spin–orbit coupling", "program": "dft", "known_error": "In our tests on 11 semiconductors with no atom heavier than tellurium, r²SCAN's split-off energies were typically 5% under the measured ones (in Carrier and Wei, arXiv:cond-mat/0403409), while its gaps are usually too narrow, and its spin splittings have had only one test against measurement (Sakano et al., arXiv:1205.3005)."}, "notes": ["The bands, and so the gap, were made self-consistent with spin–orbit coupling, with no atom moved.", "The remaining notes are on the crystal's structure and ground state.", "The gap in r²SCAN+rVV10 is typically 20 to 30% too narrow, by our tests."], "caution": "The crystal's structure or ground state is in some doubt; see the notes after the results.", "values": {"r²SCAN_gap_without_the_coupling_eV": 1.68, "r²SCAN_gap_with_the_coupling_eV": 1.55, "valence_top_at": "Γ", "conduction_bottom_at": "Γ", "valence_split_off_energy_eV": 0.37, "valence_spin_splitting_meV": 0, "valence_spin_splitting_coefficient_α_eV_Å": "under 0.05", "conduction_spin_splitting_meV": 0, "conduction_spin_splitting_coefficient_α_eV_Å": 0.19}, "structure": {"cell": {"a": 4.071, "c": 6.84}, "sites": [["Mg", "1a", 0, 0, 0], ["Cd", "1b", "1/3", "2/3", 0.4689], ["Se", "1b", "1/3", "2/3", 0.8419], ["Se", "1c", "2/3", "1/3", 0.2776]], "relaxed_in": "r²SCAN+rVV10", "starting_structure": "a calculated one from the Alexandria database"}, "ground_state": {"method": "r²SCAN+rVV10", "program": "dft", "energy_above_hull_meV_per_atom": 72, "magnetic_order": "none"}, "notes_on_the_results": {"notes": ["Without the coupling, the valence edge at Γ has three levels within 148 meV. With it, the second pair of levels there lies 94 meV lower than the first, and the third 439 meV lower. That fits one threefold level which the crystal field has split, with a split-off energy of 371 meV, though the levels' orbitals weren't examined.", "Without the coupling, the conduction edge isn't a threefold level that lies clear of the other bands, so it gets no split-off energy.", "Spins at the valence edge: the band's two branches lie within 1 meV of each other. Near Γ they have no splitting that is linear in k, or one with a coefficient under 0.05 eV Å. The fit gives about 0.022, which is too small to be resolved here.", "Spins at the conduction edge: the band's two branches lie within 1 meV of each other. Near Γ they part by 2αk, with a linear coefficient α of 0.19 eV Å across [0 0 1] and next to nothing along it. The spins circle round the point at right angles to k, in Rashba's pattern. Their component along any one axis makes up at most 50% of their squared length, with each direction of k weighted by its splitting squared. Rashba's pattern makes up 100% of the spins' squared length, with the same weights.", "The remaining notes are on the crystal's structure and ground state.", "Another structure of this formula, one built by analogy in space group P-4m2, lies 58 meV per atom below the crystal."]}, "run_times": {"this_property": ["r²SCAN single point, 2 runs (4 atoms): 6 s (144 k-points) and 8 s (450 k-points) on 4 vCPUs (AMD EPYC).", "r²SCAN single point with band energies, 2 runs (4 atoms, 144 k-points): 6 s (bands at 4 k-points) and 9 s (bands at 82 k-points) on 4 vCPUs (AMD EPYC).", "r²SCAN+SOC single point with band energies (4 atoms, 144 k-points, with a search for the band edges over many further k-points): 10 s on 16 vCPUs (AMD EPYC).", "Together these used 4.6 vCPU-minutes."]}}